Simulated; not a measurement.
{"formula": "W3Te2Se2S2", "space_group": "P3m1", "property": "electric field gradients and quadrupole couplings", "method": {"name": "r²SCAN+rVV10", "program": "dft", "known_error": "In our tests on 74 crystals, 83 quadrupole couplings of various elements lay typically 10% from the measured ones, and within 25% four times in five, though small ones can be far off."}, "notes": ["The gradients are for atoms at rest. Vzz is the tensor's principal value of largest size. A coupling is the size of eQVzz/h, for the isotope's tabulated quadrupole moment Q (Stone, IAEA, INDC(NDS)-0833, 2021). A site's number counts its element's sites in the structure's order.", "Spin–orbit coupling is left out, which can move the gradients at and beside W and Te. In our tests it moved some heavy elements' by next to nothing, and Bi's in Bi₂Se₃ by over half.", "We haven't compared a gradient at W1, W2 and W3 with measurement, so the known error doesn't cover it."], "caution": "The crystal's structure or ground state is in some doubt; see the notes after the results.", "values": {"sites": {"W1": {"Vzz_1e21_V_per_m2": -8.78, "asymmetry": 0.0}, "W2": {"Vzz_1e21_V_per_m2": -18.0, "asymmetry": 0.0}, "W3": {"Vzz_1e21_V_per_m2": -20.2, "asymmetry": 0.0}, "Te1": {"Vzz_1e21_V_per_m2": -14.4, "asymmetry": 0.0}, "Te2": {"Vzz_1e21_V_per_m2": -14.1, "asymmetry": 0.0}, "Se1": {"Vzz_1e21_V_per_m2": -9.12, "asymmetry": 0.0}, "Se2": {"Vzz_1e21_V_per_m2": -8.98, "asymmetry": 0.0}, "S1": {"Vzz_1e21_V_per_m2": -6.07, "asymmetry": 0.0, "Vzz_axis": "along c", "isotope": "33S", "quadrupole_coupling_size_MHz": 10.2, "highest_NQR_line_MHz": 5.09}, "S2": {"Vzz_1e21_V_per_m2": -5.91, "asymmetry": 0.0, "Vzz_axis": "along c", "isotope": "33S", "quadrupole_coupling_size_MHz": 9.91, "highest_NQR_line_MHz": 4.96}}}, "structure": {"cell": {"a": 3.323, "c": 20.616}, "sites": [["W", "1a", 0, 0, 0], ["W", "1a", 0, 0, 0.3669], ["W", "1b", "1/3", "2/3", 0.6743], ["Te", "1b", "1/3", "2/3", 0.0916], ["Te", "1b", "1/3", "2/3", 0.9083], ["Se", "1b", "1/3", "2/3", 0.2865], ["Se", "1b", "1/3", "2/3", 0.4472], ["S", "1a", 0, 0, 0.6009], ["S", "1a", 0, 0, 0.7478]], "relaxed_in": "r²SCAN+rVV10", "starting_structure": "a calculated one from the Alexandria database"}, "ground_state": {"method": "r²SCAN+rVV10", "program": "dft", "energy_above_hull_meV_per_atom": 81, "magnetic_order": "none"}, "notes_on_the_results": {"notes": ["By Löwdin's projections, S1's p orbital along the axis of Vzz holds 1.57 electrons, and the two across it 1.41 each on average; S2's p orbital along the axis of Vzz holds 1.57 electrons, and the two across it 1.41 each on average. These counts move charge from anions to cations, so they compare only between sites with like neighbours, and to about 0.03 electron. In our tests an imbalance of under 0.2 electron followed the gradient poorly.", "The remaining notes are on the crystal's structure and ground state.", "In r²SCAN+rVV10, a gap as narrow as this crystal's is often half the real one, or less.", "Spin–orbit coupling takes the ground state's density of states at the Fermi level from 0.00 to 0.04 per eV per atom."]}, "run_times": {"this_property": ["r²SCAN+rVV10 single point with electric field gradients, 2 runs (9 atoms): 32 s (2,352 k-points) and 34 s (1,444 k-points) on 16 vCPUs (AMD EPYC).", "r²SCAN+rVV10 single point (9 atoms, 450 k-points): 65 s on 4 vCPUs (AMD EPYC).", "Together these used 22 vCPU-minutes."]}}